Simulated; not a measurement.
{"formula": "NaLiHSiB3O8", "space_group": "P2_1/c", "property": "a first look at the mean thermal expansion and, from orthorhombic up, each axis's", "method": {"name": "quasi-harmonic phonons in a learned potential, starting from the crystal as relaxed in r²SCAN", "program": "the learned potential PET-OMat", "settings": {"potential": "PET-OMat"}, "run_in": "PET-OMat", "by_quantity": ["bulk modulus: PET-OMat, Reuss's bound at 300 K, on a structure that the potential relaxed and DFT didn't", "Grüneisen parameter: PET-OMat, quasi-harmonic to first order, on a structure that the potential relaxed and DFT didn't, at 300 K", "heat capacity: PET-OMat, quasi-harmonic to first order, at constant pressure, on a structure that the potential relaxed and DFT didn't, at 300 K", "linear thermal expansion: PET-OMat, quasi-harmonic to first order, on a structure that the potential relaxed and DFT didn't, at 300 K; a mean over directions", "mean linear thermal expansion: PET-OMat, quasi-harmonic to first order, on a structure that the potential relaxed and DFT didn't; a mean over directions"], "in_general": "The potential, not DFT, relaxes the crystal, whose phonons are calculated with it pulled and pushed. Grüneisen's relation gives the expansion, at the volume of 0 K. A potential's phonons can change erratically with strain. Which axis expands most is often wrong. The potential gives the forces and stresses. Our own scripts relax the crystal and take its compliance and force constants by finite differences, phonopy interpolates those, and the scripts sum over the modes.", "caveats": ["This first-order formula was chosen here over the full quasi-harmonic one because it matched measured expansions better, and this crystal may have been among those compared."]}, "structure": {"cell": {"a": 6.743, "b": 13.808, "c": 7.671, "beta": 124.17}, "sites": [["Na", "4e", 0.028, 0.0081, 0.2451], ["Li", "4e", 0.4587, 0.1994, 0.1296], ["H", "4e", 0.3108, 0.6146, 0.0522], ["Si", "4e", 0.0429, 0.7477, 0.706], ["B", "4e", 0.233, 0.1514, 0.6864], ["B", "4e", 0.3181, 0.6502, 0.5813], ["B", "4e", 0.464, 0.0055, 0.7155], ["O", "4e", 0.029, 0.1536, 0.7101], ["O", "4e", 0.1239, 0.6581, 0.3581], ["O", "4e", 0.1868, 0.222, 0.5235], ["O", "4e", 0.248, 0.0513, 0.6206], ["O", "4e", 0.2743, 0.7159, 0.7069], ["O", "4e", 0.3184, 0.5467, 0.644], ["O", "4e", 0.4537, 0.1734, 0.8844], ["O", "4e", 0.4679, 0.591, 0.1645]], "relaxed_in": "r²SCAN", "starting_structure": "a measured one from the Crystallography Open Database"}, "values": {"mean_linear_thermal_expansion_at_300_K_by_a_learned_potential_in_10⁻⁶/K": 10.5, "mean_linear_thermal_expansion_from_300_to_1000_K_by_a_learned_potential_in_10⁻⁶/K": 13.3, "mean_Grüneisen_parameter_at_300_K_by_a_learned_potential": 0.74, "thermal_pressure_coefficient_at_300_K_by_a_learned_potential_in_MPa/K": 1.64, "Reuss_bulk_modulus_at_300_K_by_a_learned_potential_in_GPa": "51.4 (and 55.1 at 0 K without vibrations)", "heat_capacity_at_constant_pressure_at_300_K_by_a_learned_potential_in_J/(K·mol_of_atoms)": 14.1, "thermal_expansion_along_a_at_300_K_by_a_learned_potential_in_10⁻⁶/K": null, "thermal_expansion_along_b_at_300_K_by_a_learned_potential_in_10⁻⁶/K": null, "thermal_expansion_along_c_at_300_K_by_a_learned_potential_in_10⁻⁶/K": null}, "notes_on_the_results": {"notes": ["Thermal expansion, quasi-harmonic to first order, in the learned potential PET-OMat, which learned PBE. The potential itself relaxed the crystal, to 10.29 Å³ per atom, and every value here is for that structure, which DFT didn't relax. The phonons are on a dense mesh, with the crystal pulled and pushed a little. This tool gives the axes only where the symmetry is clearly orthorhombic or higher. It leaves out electrons, spins, defects, melting and other changes of phase, and any anharmonicity beyond the modes' shift with strain.", "At 300 K the mean linear coefficient is 10.5 × 10⁻⁶/K. The mean coefficient is 4.5 at 100 K, 8.2 at 200 K, 11.9 at 400 K, 12.8 at 500 K, 13.8 at 700 K, 14.5 at 1000 K and 14.7 at 1300 K, and averages 13.3 from 300 to 1000 K. The modes and the stiffness are kept as at 0 K, so a real crystal's coefficient usually rises further when hot.", "At 300 K the coefficient is the mean Grüneisen parameter, 0.74, times the heat capacity, 2.23 J/(K cm³), over three times the bulk modulus, 52.4 GPa by Reuss's bound, all at the volume that zero-point motion gives at 0 K. The first two multiply to the thermal pressure coefficient, by which the pressure rises at fixed volume: 1.64 MPa/K.", "The lowest third of the modes, at 204 cm⁻¹ on average and with 61% of their kinetic energy on O, have a Grüneisen parameter of 0.86, and add 6.7 × 10⁻⁶/K to the mean coefficient. For the middle third (543 cm⁻¹, 58% on O) those are 0.66 and 3.3, and for the highest (1188 cm⁻¹, 41% on O) 0.34 and 0.5.", "Zero-point motion changes the static crystal's volume by +1.30%, and warming to 300 K by a further +0.54%. That takes the bulk modulus from the static crystal's 55.1 GPa to 51.4. The heat capacity at 300 K is 14.0 J/(K·mol of atoms) at constant volume, and 14.1 at constant pressure."]}, "run_times": {"this_calculation": ["The learned potential PET-OMat, relaxation (60 atoms): 39 s on 4 vCPUs (AMD EPYC).", "The learned potential PET-OMat, relaxation, and quasi-harmonic phonons in supercells (60-atom unit cell): 6.2 min on 16 vCPUs (AMD EPYC).", "Together these used 1.7 vCPU-hours."]}}